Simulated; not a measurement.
{"material": "amorphous Ge₂₅Sb₉Te₄₀Se₂₆", "family": "selector and phase-change alloys", "design": {"base": "Te", "second": "Se", "second_percent": 26, "third": "Ge", "third_percent": 25, "fourth": "Sb", "fourth_percent": 9}, "nominal_atomic_percent": {"Ge": 25.0, "Sb": 9.0, "Se": 26.0, "Te": 40.0}, "method": "One cell of this glass, which learned potentials quenched from the melt and DFT then relaxed. One cell's values scatter about the glass's. The melts were cooled under a load, which was chosen to bring six trial glasses near their measured densities. So fast a quench leaves more disorder than a real glass has, and the composition may really crystallise or unmix. VASP then calculated the cells in r²SCAN+rVV10 at one k-point, without spin. A cell counts as relaxed if no force is over 0.15 eV/Å. A learned potential proposes how the ions follow a strain or a field, and directions in which it slides are pinned. That can leave one cell's modulus a fifth too high. The moduli are Voigt's averages, an upper bound. Neighbours are counted within 0.4 Å of the sum of their covalent radii but not across four-membered rings, and their means are over the atoms. The mean bond length averages each kind of bond's median. The formation energy is from the elements' crystals and molecules, whose runs had their own cutoff and k-meshes, with no correction. The electrons' responses are plain r²SCAN's. The spectrum is of independent electrons on a finer mesh, with the empty bands raised by HSE06's shift. Tauc's line is fitted where α is 100,000 to 400,000 per cm. The index is at 1550 nm, from that spectrum alone. The index leaves out the defects' absorption, below the Tauc gap or under 0.25 eV in r²SCAN. A nearly gapless cell's index can be a fifth from the others'.", "check_against_measurements": {"summary": "Against measurements on chalcogenide films and glasses, this method's mean error, and its root-mean-square error in a change, were: density 3% low and 4% (32 cases, and 1 with no value); Young's modulus 14% low and 20% (32 cases); index 7% high and 11% (18 cases); dielectric constant κ 4% high and 24% (8 cases, and 2 with no value); Tauc gap 22% low and 29% (27 cases). Over amorphous materials of all sorts, they were 1% high and 2% for 50 bond lengths, and 1% high and 13% for 53 coordination numbers. Between like materials the Tauc gap did no better than predicting no change. There were too few cases to judge dielectric constant κ. No formation energy or thermal conductivity was compared.", "properties": {"density": {"bar": "met", "least_change_taken_as_resolved": "10%"}, "Young's modulus": {"bar": "missed, with an error in a change of 20%, against a bar of 13% and 44% for predicting no change", "least_change_taken_as_resolved": "22%"}, "refractive index": {"bar": "missed, with an error in a change of 11%, against a bar of 3.5% and 22% for predicting no change", "least_change_taken_as_resolved": "13%"}, "mean bond length": {"bar": "missed, with an error in a change of 2.7% among films, against a bar of 2% and 22% for predicting no change", "least_change_taken_as_resolved": "4%"}, "mean coordination number": {"bar": "missed, with an error in a change of 13% (15% among films), against a bar of 10% and 69% for predicting no change", "least_change_taken_as_resolved": "17%"}}, "failed": {"Tauc gap, between like materials": "an error in a change of 29%, against a bar of 9% and 24% for predicting no change"}}, "atoms_in_the_cell": {"Ge": 25, "Sb": 10, "Se": 26, "Te": 40}, "density_g_per_cm3": 5.135, "youngs_modulus_gpa": 20.754, "mean_coordination": 2.673, "mean_bond_length_angstrom": 2.609, "formation_energy_ev_per_atom": -0.053, "refractive_index": 3.781, "tauc_gap_ev": 0.816, "bulk_modulus_gpa": 15.671, "shear_modulus_gpa": 8.112, "hse06_gap_between_levels_at_gamma_ev": 0.843, "failures": ["It gave no response to a field. The electrons didn't reach self-consistency."], "structure_from_the_learned_potential": {"cubic_cell_side_angstrom": 14.823, "positions_angstrom": {"Ge": [[4.233, 2.732, 2.587], [7.6, 7.029, 12.238], [11.486, 7.813, 2.66], [0.949, 2.656, 9.755], [10.812, 13.288, 12.818], [4.04, 3.838, 7.667], [0.355, 5.624, 6.373], [6.958, 9.103, 10.788], [14.52, 8.173, 0.895], [0.436, 13.32, 1.037], [4.703, 9.957, 11.597], [2.491, 8.374, 13.453], [10.756, 1.767, 14.583], [1.327, 11.529, 6.485], [5.366, 2.272, 13.962], [9.885, 1.529, 6.397], [13.106, 7.515, 8.309], [2.61, 14.499, 3.707], [10.264, 9.948, 11.877], [11.489, 13.36, 6.526], [6.633, 3.146, 10.838], [4.648, 11.948, 5.573], [0.764, 1.356, 3.477], [13.767, 10.653, 3.345], [11.348, 1.354, 4.416]], "Sb": [[7.486, 4.174, 6.846], [1.966, 0.745, 13.032], [10.023, 3.252, 3.105], [6.159, 8.33, 0.713], [12.952, 12.785, 9.443], [5.609, 7.628, 4.937], [0.679, 5.424, 10.321], [7.431, 3.535, 0.365], [8.078, 10.442, 7.18], [11.011, 7.464, 10.958]], "Se": [[13.365, 11.895, 1.344], [5.748, 6.501, 13.708], [0.396, 9.398, 13.817], [9.436, 14.235, 7.357], [9.457, 6.995, 13.707], [4.653, 3.553, 12.069], [3.35, 2.72, 0.404], [11.714, 11.288, 7.639], [11.611, 9.79, 4.033], [6.232, 4.042, 2.591], [13.337, 14.559, 7.513], [14.351, 8.161, 6.442], [2.894, 8.444, 11.119], [4.817, 0.595, 3.489], [12.114, 14.636, 14.298], [9.993, 2.827, 12.567], [0.599, 9.035, 2.944], [12.136, 11.302, 12.448], [2.415, 12.66, 2.219], [4.968, 4.56, 5.614], [7.885, 2.185, 5.207], [10.753, 7.733, 8.3], [13.633, 5.11, 8.396], [14.757, 0.838, 1.309], [14.403, 12.257, 4.99], [12.206, 8.467, 0.499]], "Te": [[6.147, 13.058, 12.098], [0.87, 11.278, 8.952], [6.456, 8.361, 8.301], [9.058, 6.779, 2.216], [8.923, 9.867, 14.132], [5.907, 12.127, 3.274], [8.004, 1.27, 12.049], [13.5, 5.12, 12.302], [4.695, 14.517, 14.033], [6.325, 12.59, 7.405], [11.315, 13.632, 3.926], [8.506, 11.248, 10.344], [0.866, 13.003, 13.306], [10.422, 14.131, 10.384], [2.654, 5.908, 14.203], [3.905, 12.197, 10.575], [3.195, 9.801, 5.784], [13.757, 8.428, 10.651], [4.219, 7.361, 2.497], [0.447, 5.71, 1.071], [13.84, 2.402, 12.695], [2.54, 0.622, 10.32], [8.079, 5.256, 10.346], [1.702, 2.751, 7.217], [10.133, 3.345, 8.188], [8.708, 12.741, 14.276], [11.35, 4.772, 5.522], [4.032, 5.738, 9.386], [13.033, 5.91, 3.499], [12.01, 3.632, 1.051], [8.37, 6.669, 4.978], [13.359, 1.561, 10.087], [2.059, 3.621, 3.668], [8.646, 1.111, 1.243], [5.949, 2.114, 8.489], [7.328, 9.929, 4.235], [4.294, 10.202, 14.287], [2.842, 13.801, 6.262], [2.066, 7.155, 7.82], [13.699, 2.352, 5.021]]}}, "structure_relaxed_by_dft": {"cubic_cell_side_angstrom": 14.881, "positions_angstrom": {"Ge": [[4.159, 2.677, 2.626], [8.019, 7.097, 12.422], [11.654, 7.803, 2.434], [0.821, 2.819, 9.935], [10.733, 13.308, 12.838], [4.036, 3.808, 7.771], [0.365, 5.623, 6.558], [6.736, 8.922, 10.745], [14.832, 8.247, 0.962], [0.44, 13.318, 1.071], [4.577, 10.285, 11.144], [2.749, 8.561, 13.456], [10.712, 1.721, 14.606], [1.464, 11.524, 6.356], [5.153, 2.254, 14.082], [9.76, 1.547, 6.375], [13.235, 7.636, 8.397], [2.624, 14.486, 3.604], [10.295, 9.921, 11.832], [11.522, 13.525, 6.606], [6.535, 3.0, 10.899], [4.904, 11.962, 5.673], [0.618, 1.146, 3.781], [13.843, 10.666, 3.355], [11.314, 1.446, 4.463]], "Sb": [[7.383, 4.314, 6.769], [1.777, 0.772, 13.204], [9.922, 3.24, 3.001], [6.432, 8.467, 0.675], [12.903, 13.133, 9.632], [5.822, 7.846, 4.807], [0.643, 5.496, 10.674], [7.302, 3.469, 0.348], [8.38, 10.319, 7.476], [11.229, 7.491, 11.077]], "Se": [[13.445, 11.862, 1.342], [6.135, 6.535, 13.853], [0.732, 9.628, 14.077], [9.336, 14.277, 7.242], [9.914, 6.72, 14.07], [4.562, 3.507, 12.136], [3.181, 2.755, 0.477], [11.807, 11.492, 7.8], [11.649, 9.757, 3.874], [6.133, 4.016, 2.589], [13.255, 14.823, 7.618], [14.295, 8.192, 6.419], [2.891, 8.51, 11.105], [4.853, 0.492, 3.302], [12.015, 14.592, 14.378], [9.776, 2.809, 12.712], [0.655, 9.066, 3.099], [12.123, 11.406, 12.333], [2.438, 12.592, 2.174], [4.922, 4.606, 5.698], [7.784, 2.252, 5.203], [10.851, 7.755, 8.48], [13.721, 5.246, 8.665], [14.794, 0.727, 1.477], [14.476, 12.274, 5.022], [12.56, 8.459, 0.333]], "Te": [[5.579, 13.857, 11.436], [0.825, 11.16, 8.86], [6.734, 8.138, 8.187], [9.239, 6.726, 1.753], [9.26, 9.813, 14.24], [6.244, 12.239, 3.447], [7.864, 1.048, 12.086], [13.596, 5.161, 12.684], [4.608, 14.513, 13.888], [6.386, 12.319, 7.75], [11.577, 13.795, 3.985], [8.384, 11.087, 10.405], [0.733, 13.062, 13.372], [10.398, 14.307, 10.451], [2.827, 6.067, 14.131], [3.075, 12.324, 10.104], [3.378, 9.856, 5.662], [13.874, 8.593, 10.745], [4.453, 7.417, 2.363], [0.895, 5.866, 1.265], [13.757, 2.404, 12.9], [2.32, 0.767, 10.477], [7.996, 5.096, 10.582], [1.609, 2.831, 7.375], [10.306, 3.374, 8.096], [8.507, 12.537, 14.015], [11.475, 4.765, 5.801], [4.017, 5.763, 9.441], [13.055, 5.84, 3.324], [12.023, 3.539, 1.067], [8.344, 6.504, 4.879], [13.253, 1.772, 10.27], [2.03, 3.434, 3.861], [8.649, 1.107, 1.369], [5.864, 2.017, 8.519], [7.679, 9.999, 4.217], [4.624, 10.375, 13.947], [3.02, 13.768, 6.195], [2.146, 7.18, 7.839], [13.469, 2.713, 5.211]]}}, "run_times": ["melt and quench on a learned NEP in LAMMPS, and an anneal on PET-MAD-S 1.6, 6 runs (99 to 101 atoms): 665 to 872 s each on 4 vCPUs (AMD EPYC, Intel Xeon).", "r²SCAN+rVV10 relaxation in VASP, 6 runs (99 to 101 atoms): 792 to 1,441 s each on 16 vCPUs (AMD EPYC).", "r²SCAN response to a field in VASP, 3 runs (99 to 101 atoms): 3,012 to 3,728 s each on 16 vCPUs (AMD EPYC).", "r²SCAN+rVV10 force constants in VASP, 3 runs (99 to 101 atoms): 685 to 842 s each on 16 vCPUs (AMD EPYC).", "r²SCAN+rVV10 elastic constants in VASP, 6 runs (99 to 101 atoms): 794 to 2,070 s each on 16 vCPUs (AMD EPYC, Intel Xeon).", "HSE06 levels in VASP, 4 runs (99 to 101 atoms): 222 to 378 s each on 16 vCPUs (AMD EPYC, Intel Xeon).", "r²SCAN optical spectrum in VASP, 4 runs (99 to 101 atoms): 514 to 952 s each on 16 vCPUs (AMD EPYC).", "r²SCAN response to a field in VASP, with no result: 8,891 s on 16 vCPUs (AMD EPYC)."]}